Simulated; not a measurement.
{"formula": "Mg14CrVO16", "space_group": "P4/mmm", "property": "electric field gradients and quadrupole couplings", "method": {"name": "r²SCAN+U (U = 1 eV on Cr and 1 eV on V)", "program": "dft", "known_error": "In our tests on 74 crystals, none a known magnet or with a U, 83 quadrupole couplings lay typically 10% from the measured ones, but small ones can be far off, and in four salts with nearly degenerate d orbitals Fe's Mössbauer splittings were mostly 1.6 to 3 times too large."}, "notes": ["The gradients are for atoms at rest. Vzz is the tensor's principal value of largest size. A coupling is the size of eQVzz/h, for the isotope's tabulated quadrupole moment Q (Stone, IAEA, INDC(NDS)-0833, 2021). A site's number counts its element's sites in the structure's order.", "The gradients are those of the magnetic state, whose order, uneven filling of the orbitals or slight distortion can give a site a gradient or an asymmetry that the structure's symmetry forbids. Where it makes a site's atoms differ, the largest is given. An NQR line leaves out the hyperfine field of that order, which would split it.", "The remaining notes are on the crystal's structure and ground state.", "In our tests on oxides, the gap in r²SCAN with a U missed measured ones by 0.5 eV on average, and was about as often too wide as too narrow.", "r²SCAN+U can choose the wrong magnetic order, or give one to a crystal that really has none."], "caution": "Some of these results are doubtful; see the notes after them.", "structure": {"cell": {"a": 8.494, "c": 4.191}, "sites": [["Mg", "2e", 0, 0.5, 0.5], ["Mg", "4k", 0.2503, 0.2503, 0.5], ["Mg", "4l", 0.2537, 0, 0], ["Mg", "4n", 0.2495, 0.5, 0], ["Cr", "1b", 0, 0, 0.5], ["V", "1d", 0.5, 0.5, 0.5], ["O", "1a", 0, 0, 0], ["O", "1c", 0.5, 0.5, 0], ["O", "2f", 0, 0.5, 0], ["O", "4j", 0.2497, 0.2497, 0], ["O", "4m", 0.2582, 0, 0.5], ["O", "4o", 0.2465, 0.5, 0.5]], "relaxed_in": "r²SCAN+U (U = 1 eV on Cr and 1 eV on V)", "starting_structure": "a calculated one from the Materials Project"}, "values": {"sites": {"Mg1": {"Vzz_1e21_V_per_m2": -0.56, "asymmetry": 0.36, "isotope": "25Mg", "quadrupole_coupling_size_MHz": 2.71, "highest_NQR_line_MHz": 0.792}, "Mg2": {"Vzz_1e21_V_per_m2": 0.36, "asymmetry": 0.98, "isotope": "25Mg", "quadrupole_coupling_size_MHz": 1.72, "highest_NQR_line_MHz": 0.456}, "Mg3": {"Vzz_1e21_V_per_m2": -0.38, "asymmetry": 0.5, "isotope": "25Mg", "quadrupole_coupling_size_MHz": 1.83, "highest_NQR_line_MHz": 0.526}, "Mg4": {"Vzz_1e21_V_per_m2": -0.37, "asymmetry": 0.01, "isotope": "25Mg", "quadrupole_coupling_size_MHz": 1.79, "highest_NQR_line_MHz": 0.536}, "Cr": {"Vzz_1e21_V_per_m2": 13.6, "asymmetry": 0.0, "isotope": "53Cr", "quadrupole_coupling_size_MHz": 49.3, "highest_NQR_line_MHz": 24.7}, "V": {"Vzz_1e21_V_per_m2": -1.55, "asymmetry": 0.0, "Vzz_axis": "along c (towards a neighbouring O)", "isotope": "51V", "quadrupole_coupling_size_MHz": 1.95, "highest_NQR_line_MHz": 0.419}, "O1": {"Vzz_1e21_V_per_m2": 3.78, "asymmetry": 0.0, "isotope": "17O", "quadrupole_coupling_size_MHz": 2.34, "highest_NQR_line_MHz": 0.703}, "O2": {"Vzz_1e21_V_per_m2": 1.39, "asymmetry": 0.0, "isotope": "17O", "quadrupole_coupling_size_MHz": 0.861, "highest_NQR_line_MHz": 0.258}, "O3": {"Vzz_1e21_V_per_m2": -0.5, "asymmetry": 0.76, "isotope": "17O", "quadrupole_coupling_size_MHz": 0.312, "highest_NQR_line_MHz": 0.086}, "O4": {"Vzz_1e21_V_per_m2": 0.25, "asymmetry": 0.87, "isotope": "17O", "quadrupole_coupling_size_MHz": 0.157, "highest_NQR_line_MHz": 0.042}, "O5": {"Vzz_1e21_V_per_m2": 0.42, "asymmetry": 0.32, "isotope": "17O", "quadrupole_coupling_size_MHz": 0.262, "highest_NQR_line_MHz": 0.077}, "O6": {"Vzz_1e21_V_per_m2": 0.89, "asymmetry": 0.1, "isotope": "17O", "quadrupole_coupling_size_MHz": 0.549, "highest_NQR_line_MHz": 0.164}}}, "ground_state": {"method": "r²SCAN+U", "program": "dft", "energy_above_hull_meV_per_atom": 45, "magnetic_order": "antiferromagnetic"}, "notes_on_the_results": {"notes": ["By Löwdin's projections, V's d orbitals hold 3.72 electrons, and dxy + dx²−y² − (dxz + dyz)/2 − dz² is −0.02, with z along the axis of Vzz. These counts move charge from anions to cations, so they compare only between sites with like neighbours, and to about 0.03 electron. A positive imbalance makes Vzz more positive, but uneven p orbitals, which aren't counted, often outweigh it.", "Where the asymmetry is near 1, Vzz's sign and axis say little.", "The remaining notes are on the crystal's structure and ground state.", "The lowest calculated mixture of competing phases rests on the fitted energy of Cr, with which that metal's compounds are usually off by 0.1 eV for each of its atoms, and seldom by over 0.3. Alloys and other metal-rich compounds of Cr are left out in r²SCAN+U, and one of them might lower the mixture.", "The electrons with a U may settle in several states, and this is the lowest that a search found in this cell."]}, "run_times": {"this_property": ["r²SCAN+U single point with electric field gradients (64 atoms, 72 k-points, spin-polarised): 49 s on 16 vCPUs (AMD EPYC).", "r²SCAN+U single point (64 atoms, 72 k-points, spin-polarised): 97 s on 16 vCPUs (Intel Xeon).", "Together these used 39 vCPU-minutes."]}}